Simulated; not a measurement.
{"material": "amorphous Si₀.₆Hf₀.₄O₂ on InGaAs₂", "family": "amorphous insulators on silicon, germanium and other cubic channels", "design": {"channel": "InGaAs2", "host": "Si", "guest": "Hf", "share": 0.4, "nitrogen": 0}, "what": "one cell of amorphous Si₀.₆Hf₀.₄O₂", "formula": "Hf14O70Si21", "method": "Quenched from the melt with the learned potential PET-MAD, which also gave the vibrations, and relaxed with its cell in r²SCAN (our DFT code). The gap with vibrations is from one snapshot, so its difference from the gap at rest is noisy. A gap is at Γ. It passes over one filled level for every 20 anions, and up to as many empty ones that are spread over fewer than ten atoms. The optical permittivity is from r²SCAN in VASP.", "check_against_measurements": {"summary": "This method failed its check, against internal photoemission from one group on 12 channels and photoemission from seven groups on silicon. Between channels, a change in the insulator's conduction edge over the channel's valence edge was 0.68 eV off (root mean square), where 0.5 was allowed and predicting no change gives 0.70. A change of insulator was 0.69 eV off for electrons, against 0.64, and 0.87 for holes, against 0.92. Without silica, both were about twice as far off as predicting no change. Against internal photoemission, the conduction edges of insulators other than silica lay 0.5 eV too low on silicon, on average, and 0.5 eV too high on germanium. Barriers for holes were 0.7 eV too high on average, and Al₂O₃'s and HfO₂'s on silicon 0.9 to 2.3 eV too high. Nine of the alloy channels weren't compared, SiGe among them. The channel's gap, which the barrier for electrons subtracts, is unchecked, as are the density, the permittivity and the bonds.", "properties": {}}, "caveats": ["By our own rule, a cell is partly crystallised if its cations' strongest Bragg peak is over half a perfect crystal's. Glassy ones have 0.15 to 0.4 of it, and some lie between.", "The hybrid's gaps of these glasses can miss those of real films by about 2 eV either way. Silica's is 9.9 eV against a measured 8.9 (Afanas'ev and Stesmans, 2000)."], "quench_ps": 13.8, "partly_crystallised": false, "density_g_cm3": 4.181, "optical_permittivity_zz": 2.547, "gap_ev": {"r2scan": 4.886, "hse06": 6.002, "dielectric_dependent_pbe0": 8.16, "dielectric_dependent_pbe0_with_vibrations": 7.503}, "cations": {"Hf": {"anions_around": 5.214, "median_bond_angstrom": 2.019}, "Si": {"anions_around": 4.0, "median_bond_angstrom": 1.622}}, "largest_force_left_ev_angstrom": 0.033, "structure_from_learned_potential": {"lattice_angstrom": [[11.819, 0.0, 0.0], [0.0, 11.819, 0.0], [0.0, 0.0, 11.819]], "sites_fractional": [["O", 0.1886, 0.1945, 0.0683], ["Hf", 0.5766, 0.8851, 0.4629], ["Si", 0.0656, 0.5148, 0.826], ["O", 0.3255, 0.4731, 0.7073], ["Hf", 0.641, 0.5967, 0.6219], ["O", 0.8568, 0.1583, 0.5878], ["O", 0.6915, 0.7476, 0.5221], ["Hf", 0.7637, 0.4162, 0.3664], ["O", 0.4967, 0.8227, 0.8223], ["O", 0.6446, 0.2109, 0.671], ["Si", 0.3288, 0.5794, 0.6208], ["O", 0.3499, 0.9617, 0.7552], ["O", 0.6187, 0.1029, 0.9578], ["Si", 0.2675, 0.934, 0.8606], ["O", 0.2805, 0.6951, 0.6757], ["O", 0.7118, 0.865, 0.8609], ["O", 0.0093, 0.2481, 0.9464], ["O", 0.5734, 0.4595, 0.6848], ["O", 0.8306, 0.6697, 0.3371], ["Si", 0.6139, 0.7674, 0.8673], ["O", 0.3687, 0.7627, 0.1586], ["O", 0.5739, 0.3612, 0.3191], ["Si", 0.5121, 0.2108, 0.6206], ["O", 0.6361, 0.5449, 0.445], ["O", 0.2482, 0.5447, 0.5106], ["O", 0.5702, 0.0133, 0.7366], ["O", 0.8792, 0.8526, 0.4531], ["Si", 0.3942, 0.092, 0.4376], ["O", 0.7278, 0.4348, 0.8664], ["O", 0.1638, 0.4276, 0.3333], ["O", 0.6824, 0.8392, 0.3338], ["Si", 0.5244, 0.1998, 0.9845], ["Si", 0.209, 0.6047, 0.028], ["Si", 0.8222, 0.461, 0.7722], ["O", 0.1806, 0.8344, 0.8244], ["O", 0.0679, 0.3711, 0.1344], ["O", 0.7928, 0.5405, 0.6668], ["O", 0.6272, 0.6544, 0.7886], ["Si", 0.2663, 0.8308, 0.0864], ["O", 0.2353, 0.9169, 0.1865], ["Si", 0.2668, 0.1659, 0.9589], ["O", 0.325, 0.8859, 0.9765], ["O", 0.8457, 0.3278, 0.7171], ["O", 0.4809, 0.0977, 0.5433], ["O", 0.8669, 0.0752, 0.3218], ["O", 0.7391, 0.3339, 0.5119], ["Si", 0.0614, 0.2474, 0.0748], ["Hf", 0.5666, 0.4459, 0.8473], ["O", 0.4846, 0.8578, 0.6008], ["O", 0.0274, 0.0082, 0.5057], ["Si", 0.4728, 0.3166, 0.3962], ["Hf", 0.9713, 0.2184, 0.7886], ["O", 0.9046, 0.4857, 0.4214], ["O", 0.2109, 0.0535, 0.8976], ["Si", 0.9329, 0.1905, 0.2855], ["Si", 0.1103, 0.4727, 0.2141], ["O", 0.2189, 0.3186, 0.5248], ["Hf", 0.2523, 0.3189, 0.7154], ["O", 0.8546, 0.1033, 0.813], ["O", 0.2119, 0.5395, 0.1495], ["Si", 0.7653, 0.2569, 0.616], ["Si", 0.7731, 0.771, 0.4077], ["O", 0.9306, 0.4998, 0.8432], ["O", 0.2126, 0.8316, 0.413], ["O", 0.5125, 0.3091, 0.5237], ["Si", 0.2433, 0.4258, 0.4423], ["Hf", 0.0602, 0.8325, 0.4783], ["O", 0.5601, 0.2655, 0.0983], ["O", 0.1028, 0.1912, 0.6787], ["Hf", 0.5908, 0.4197, 0.155], ["O", 0.8429, 0.2899, 0.2939], ["O", 0.0884, 0.6323, 0.7609], ["Si", 0.1607, 0.7416, 0.7255], ["Hf", 0.8491, 0.0267, 0.4752], ["O", 0.2571, 0.2699, 0.8725], ["Hf", 0.7012, 0.0303, 0.8367], ["Hf", 0.1184, 0.1533, 0.5089], ["Hf", 0.3344, 0.853, 0.3119], ["O", 0.4121, 0.2015, 0.3555], ["O", 0.1716, 0.7365, 0.0526], ["O", 0.2629, 0.0802, 0.4675], ["O", 0.0868, 0.8083, 0.6342], ["Hf", 0.4872, 0.5839, 0.3911], ["O", 0.5407, 0.5025, 0.0103], ["O", 0.1253, 0.5332, 0.9482], ["Si", 0.4755, 0.9148, 0.7236], ["O", 0.6895, 0.9968, 0.5063], ["O", 0.5901, 0.7334, 0.9978], ["O", 0.9837, 0.1725, 0.1589], ["O", 0.3366, 0.611, 0.9789], ["Hf", 0.4708, 0.6483, 0.071], ["O", 0.0089, 0.5603, 0.2404], ["O", 0.3977, 0.1439, 0.9948], ["O", 0.4953, 0.5595, 0.2186], ["O", 0.3793, 0.4242, 0.3926], ["O", 0.7335, 0.4686, 0.2047], ["O", 0.4527, 0.6043, 0.5642], ["O", 0.0315, 0.6765, 0.4292], ["Si", 0.9478, 0.5974, 0.3588], ["O", 0.524, 0.2924, 0.8826], ["O", 0.4392, 0.9768, 0.3726], ["O", 0.0354, 0.2092, 0.3783], ["O", 0.4013, 0.2342, 0.6943], ["O", 0.0999, 0.4005, 0.7596], ["O", 0.4606, 0.7491, 0.3755]]}, "structure_after_r2scan": {"lattice_angstrom": [[11.56, -0.239, 0.018], [-0.239, 12.115, -0.25], [0.018, -0.25, 11.944]], "sites_fractional": [["O", 0.1821, 0.1965, 0.0623], ["Hf", 0.5746, 0.8759, 0.4684], ["Si", 0.0642, 0.5125, 0.8297], ["O", 0.3084, 0.4765, 0.7009], ["Hf", 0.6403, 0.5999, 0.6273], ["O", 0.8577, 0.1609, 0.577], ["O", 0.6865, 0.7441, 0.5128], ["Hf", 0.7658, 0.4121, 0.3672], ["O", 0.504, 0.8297, 0.8271], ["O", 0.6442, 0.2261, 0.6671], ["Si", 0.325, 0.5785, 0.6189], ["O", 0.3532, 0.9617, 0.7671], ["O", 0.6178, 0.1055, 0.9738], ["Si", 0.2628, 0.9318, 0.8659], ["O", 0.2801, 0.6944, 0.6712], ["O", 0.7216, 0.8849, 0.8826], ["O", 0.0013, 0.2515, 0.9488], ["O", 0.5527, 0.4905, 0.7161], ["O", 0.8286, 0.673, 0.3268], ["Si", 0.6275, 0.7821, 0.8634], ["O", 0.3854, 0.7669, 0.1509], ["O", 0.5759, 0.3594, 0.3173], ["Si", 0.5121, 0.2247, 0.6156], ["O", 0.6352, 0.5402, 0.4463], ["O", 0.2492, 0.5422, 0.5038], ["O", 0.5791, 0.0171, 0.7453], ["O", 0.8784, 0.8535, 0.4491], ["Si", 0.399, 0.0905, 0.4376], ["O", 0.7238, 0.4232, 0.8608], ["O", 0.1586, 0.4266, 0.331], ["O", 0.679, 0.8365, 0.3319], ["Si", 0.5182, 0.1953, 0.9876], ["Si", 0.2155, 0.5975, 0.0322], ["Si", 0.8193, 0.4561, 0.7692], ["O", 0.1793, 0.8278, 0.8245], ["O", 0.0644, 0.3685, 0.1345], ["O", 0.7846, 0.5263, 0.6659], ["O", 0.6632, 0.7009, 0.7601], ["Si", 0.2748, 0.8259, 0.0879], ["O", 0.2365, 0.9009, 0.1944], ["Si", 0.2571, 0.1621, 0.952], ["O", 0.3195, 0.8921, 0.9816], ["O", 0.8523, 0.3289, 0.7125], ["O", 0.4827, 0.1082, 0.5451], ["O", 0.8563, 0.0751, 0.32], ["O", 0.7469, 0.3337, 0.5099], ["Si", 0.0543, 0.2465, 0.0743], ["Hf", 0.5589, 0.4268, 0.8597], ["O", 0.4835, 0.8635, 0.6079], ["O", 0.027, 0.0075, 0.5084], ["Si", 0.4728, 0.3153, 0.3945], ["Hf", 0.977, 0.2294, 0.7883], ["O", 0.9006, 0.5017, 0.4206], ["O", 0.1983, 0.0461, 0.8968], ["Si", 0.9299, 0.1858, 0.2844], ["Si", 0.1082, 0.4708, 0.2139], ["O", 0.2135, 0.3207, 0.5205], ["Hf", 0.2464, 0.3192, 0.712], ["O", 0.854, 0.1167, 0.8058], ["O", 0.2142, 0.5372, 0.1519], ["Si", 0.7708, 0.2585, 0.61], ["Si", 0.7702, 0.77, 0.4005], ["O", 0.9254, 0.5048, 0.844], ["O", 0.2162, 0.8444, 0.4243], ["O", 0.5132, 0.3186, 0.5215], ["Si", 0.2396, 0.4224, 0.4384], ["Hf", 0.0591, 0.8352, 0.4859], ["O", 0.5455, 0.2735, 0.0972], ["O", 0.1056, 0.196, 0.6733], ["Hf", 0.5916, 0.4216, 0.159], ["O", 0.8498, 0.2892, 0.2996], ["O", 0.0934, 0.6225, 0.7629], ["Si", 0.1582, 0.7349, 0.7247], ["Hf", 0.848, 0.0242, 0.4703], ["O", 0.2494, 0.2588, 0.8636], ["Hf", 0.7055, 0.0396, 0.8513], ["Hf", 0.1183, 0.1528, 0.5047], ["Hf", 0.3359, 0.8464, 0.3166], ["O", 0.42, 0.1946, 0.3556], ["O", 0.1817, 0.7261, 0.0527], ["O", 0.2643, 0.0843, 0.4678], ["O", 0.0787, 0.7926, 0.6364], ["Hf", 0.4873, 0.5812, 0.3932], ["O", 0.5495, 0.4983, 0.014], ["O", 0.1276, 0.5283, 0.9498], ["Si", 0.4801, 0.9182, 0.7325], ["O", 0.688, 0.9912, 0.511], ["O", 0.5999, 0.7222, 0.9805], ["O", 0.9757, 0.1705, 0.1558], ["O", 0.3475, 0.5998, 0.9856], ["Hf", 0.4857, 0.6467, 0.0724], ["O", 0.007, 0.5564, 0.2365], ["O", 0.3878, 0.1391, 0.9911], ["O", 0.5042, 0.5625, 0.2207], ["O", 0.3779, 0.4168, 0.3878], ["O", 0.7424, 0.4602, 0.2061], ["O", 0.4541, 0.6022, 0.5654], ["O", 0.0351, 0.688, 0.4149], ["Si", 0.9455, 0.6047, 0.3504], ["O", 0.5221, 0.2724, 0.8796], ["O", 0.4409, 0.9725, 0.3792], ["O", 0.0394, 0.1984, 0.3723], ["O", 0.4007, 0.2518, 0.6893], ["O", 0.0903, 0.3937, 0.7684], ["O", 0.4531, 0.7417, 0.3802]]}, "run_times": ["r²SCAN and HSE06 on the channel's crystal in our DFT code (8 atoms): 279 s on 16 vCPUs (AMD EPYC).", "melt, quench and vibrations of the glass with PET-MAD, 6 runs (105 atoms): 2,410 to 2,754 s each on 4 vCPUs (AMD EPYC).", "r²SCAN relaxation of the glass in our DFT code, 6 runs (105 atoms): 123 to 707 s each on 16 vCPUs (AMD EPYC, Intel Xeon).", "levels of the glass in our DFT code, once with HSE06 and twice with dielectric-dependent PBE0, 6 runs (105 atoms): 325 to 522 s each on 16 vCPUs (AMD EPYC).", "melt and quench of the insulator on the channel with PET-MAD, 10 runs (250 atoms): 879 to 1,473 s each on 16 vCPUs (AMD EPYC, Intel Xeon).", "r²SCAN relaxation of the stack in our DFT code, 10 runs (250 atoms): 295 to 1,118 s each on 16 vCPUs (AMD EPYC, Intel Xeon)."]}